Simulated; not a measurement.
{"formula": "RbCaYBr6", "space_group": "P-31c", "property": "spin–orbit splittings at the band edges", "method": {"name": "r²SCAN with spin–orbit coupling", "program": "dft", "known_error": "In our tests on 11 semiconductors with no atom heavier than tellurium, r²SCAN's split-off energies were typically 5% under the measured ones (in Carrier and Wei, arXiv:cond-mat/0403409), while its gaps are usually too narrow, and its spin splittings have had only one test against measurement (Sakano et al., arXiv:1205.3005)."}, "notes": ["The bands, and so the gap, were made self-consistent with spin–orbit coupling, with no atom moved.", "The crystal has an inversion, which with time reversal keeps every level twofold, so no band's spins are split.", "Coordinates of k are in the reciprocal axes of the conventional cell.", "The remaining notes are on the crystal's structure and ground state.", "The gap of a halide in r²SCAN+rVV10 is typically 25 to 35% too narrow, by our tests."], "structure": {"cell": {"a": 7.393, "c": 14.17}, "sites": [["Rb", "2b", 0, 0, 0], ["Ca", "2c", "1/3", "2/3", 0.25], ["Y", "2d", "2/3", "1/3", 0.25], ["Br", "12i", 0.0087, 0.3803, 0.6347]], "relaxed_in": "r²SCAN+rVV10", "starting_structure": "a calculated one from the Alexandria database"}, "values": {"r²SCAN_gap_without_the_coupling_eV": 5.03, "r²SCAN_gap_with_the_coupling_eV": 4.94, "valence_top_at": "Γ", "conduction_bottom_at": "near k = (0.33, 0.33, 0.48)", "valence_spin_splitting_meV": 0, "valence_spin_splitting_coefficient_α_eV_Å": 0, "conduction_spin_splitting_meV": 0, "conduction_spin_splitting_coefficient_α_eV_Å": 0}, "ground_state": {"method": "r²SCAN+rVV10", "program": "dft", "energy_above_hull_meV_per_atom": 14, "magnetic_order": "none"}, "notes_on_the_results": {"notes": ["Without the coupling, neither edge is a threefold level that lies clear of the other bands, so no split-off energy is given."]}, "run_times": {"this_property": ["r²SCAN single point, 2 runs (18 atoms): 14 s (18 k-points) and 22 s (75 k-points) on 4 vCPUs (Intel Xeon).", "r²SCAN single point with band energies, 3 runs (18 atoms, 18 k-points): from 7 s (bands at 21 k-points) to 27 s (bands at 25 k-points) on 16 vCPUs (Intel Xeon), summing to 45 s.", "r²SCAN+SOC single point with band energies (18 atoms, 18 k-points, with a search for the band edges over many further k-points): 11 s on 16 vCPUs (AMD EPYC).", "Together these used 17 vCPU-minutes."]}}